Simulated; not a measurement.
{"formula": "AgGaS2", "space_group": "I-42d", "property": "core-level shift in X-ray photoemission", "of": {"line": "Ag 3d", "reference": "silver, in space group 225"}, "method": {"name": "r²SCAN without spin–orbit coupling, with a core electron taken out of one atom in a supercell of 64 atoms, and the valence electrons relaxed (ΔSCF). Our own script subtracts the reference crystal's result", "program": "VASP 6.6.1, with our DFT code and pydefect 0.10.1 for a charged supercell's images", "known_error": "In our tests on 31 lines of mostly covalent crystals with a gap and no oxygen or halogen, it missed the measured shifts by 0.3 eV on average, usually too high, and by about 0.9 in diamond, AlN and ZnS, while in ionic oxides most shifts were about 1 eV too high."}, "notes": ["The hole leaves the supercell charged. The screening part includes a correction of +0.30 eV for its periodic images, with the electrons' permittivity of 6.0 to 6.3 that our DFT code gives in r²SCAN.", "Counted from the valence band's top, as the known error's measurements of such crystals are too, a shift tells as much of that top as of the atom's charge. Counted from the Fermi level, as most spectra are, the line would lie higher by up to that top's real distance from the conduction band. The top is r²SCAN's, whose error differs between kinds of state, so a small shift between two crystals with unlike tops may be the functional's.", "A positive shift is a higher binding energy than the reference's. The initial-state part is from the level's depth in the ground state, and the screening part is positive where the hole is screened less well than in the reference. Satellites, vibrations and surfaces are left out.", "The level's depth is from the crystal's own cell, and the screening part from two runs of the supercell with the same settings, with the hole and without. There the hole's atom is a species of its own, and the others may have softer PAW files.", "The reference was calculated at its measured structure.", "The remaining notes are on the crystal's structure and ground state.", "r²SCAN puts Cu's and Ag's filled d levels too high, so such a compound's gap is typically 0.6 to 1.1 eV too narrow, and can close."], "values": {"binding_energy_from_the_valence_band_top_eV": 367.26, "binding_energy_shift_eV": -1.04, "initial_state_part_eV": -2.02, "screening_part_eV": 0.97, "counted_from": "the valence band's top", "reference_counted_from": "the Fermi level"}, "structure": {"cell": {"a": 5.756, "c": 10.392}, "sites": [["Ag", "4a", 0, 0, 0], ["Ga", "4b", 0, 0, 0.5], ["S", "8d", 0.2893, 0.25, 0.125]], "relaxed_in": "r²SCAN", "starting_structure": "a calculated one from the Materials Project"}, "ground_state": {"method": "r²SCAN", "program": "our DFT code", "energy_above_hull_meV_per_atom": 0, "magnetic_order": "none"}, "notes_on_the_results": {"notes": ["The remaining notes are on the crystal's structure and ground state.", "The crystal's relaxation began in space group Cc with 8 atoms in the primitive cell, and ended within 0.03 Å of the higher symmetry of space group I-42d."]}, "run_times": {"this_property": ["Our DFT code, r²SCAN DFPT permittivity and Born charges with their ground state (8 atoms, 5×5×5 k-mesh, 6×6×6 k-mesh for the field's response in a reduced basis): 55 s on 16 vCPUs (AMD EPYC).", "pydefect, image-charge correction: 1 s on 4 vCPUs (Intel Xeon).", "Its runs, timed or not, include those on its reference."]}}